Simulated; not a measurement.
{"formula": "Ni2P", "space_group": "P-62m", "property": "relaxed structure and ground state", "method": {"name": "PBE", "program": "dft", "in_general": "The crystal is relaxed with density functional theory in a plane-wave PAW code, using PBE, a GGA functional, with spin. DFT starts from a learned potential's guess (PET-MAD or PET-OMat) where that lies near the starting structure, and from the starting structure too where the guess goes far. A few collinear magnetic orders are tried wherever a moment survives, and the relaxation keeps the starting symmetry unless such an order lowers it. All this is at 0 K, for perfectly ordered crystals, without zero-point energy, spin–orbit coupling, a Hubbard U or long-range dispersion forces."}, "structure": {"cell": {"a": 5.874, "c": 3.374}, "sites": [["Ni", "3f", 0.3989, 0, 0], ["Ni", "3g", 0.7402, 0, 0.5], ["P", "1a", 0, 0, 0], ["P", "2d", "1/3", "2/3", 0.5]], "relaxed_in": "PBE", "starting_structure": "a measured one from the Crystallography Open Database", "before_relaxation": {"space_group": "P-62m", "cell": {"a": 5.859, "c": 3.382}, "sites": [["Ni", "3f", 0.4043, 0, 0], ["Ni", "3g", 0.7425, 0, 0.5], ["P", "1a", 0, 0, 0], ["P", "2d", "1/3", "2/3", 0.5]]}}, "values": {"volume_Å3_per_atom": 11.2, "density_g_per_cm3": 7.33, "formation_energy_eV_per_atom": -0.488, "band_gap_eV": 0.0, "magnetic_order": "none"}, "measured": ["Measured at an unlisted temperature: a = 5.859 Å and c = 3.382 Å (Arkiv foer Kemi 23, 335, 1965; COD 1537576). The relaxed volume is 0.3% larger. In the measured cell, the relaxed fractional coordinates put every atom within 0.04 Å of its measured place."], "notes_on_the_results": {"notes": ["Relaxed Ni₂P: space group P-62m, 9 atoms in the primitive cell, 11.20 Å³ per atom, 7.33 g/cm³", "Neighbours: Ni1 has 5 P (1 at 2.34 and 4 at 2.46 Å) and 6 Ni (2 at 2.62 and 4 at 2.66 Å). Ni2 has 4 P (2 at 2.21 and 2 at 2.27 Å) and 8 Ni (2 at 2.62, 2 at 2.64 and 4 at 2.66 Å) [NiP₄ tetrahedron, angles 96 to 115°]. P1 has 9 Ni (6 at 2.27 and 3 at 2.34 Å) [PNi₉ tricapped trigonal prism]. P2 has 9 Ni (3 at 2.21 and 6 at 2.46 Å) [PNi₉ tricapped trigonal prism].", "Formation energy: −0.488 eV per atom, from ferromagnetic fcc Ni (space group Fm-3m) and black P (space group Cmce; measured enthalpies usually start from red P or else from white P, which lies higher).", "Magnetism: no moments. No lower state came from starting with parallel or opposed spins.", "Band gap (PBE): none, so it is a metal. The density of states at the Fermi level, averaged over about 0.1 eV, is 0.72 per eV per atom."]}, "run_times": {"this_calculation": ["PBE single point, 12 runs: from 5 s (9 atoms, 112 k-points, spin-polarised) to 23 s (18 atoms, 198 k-points, spin-polarised, light settings) on 4 vCPUs (AMD EPYC), summing to 2.1 min.", "PBE relaxation (9 atoms, 539 k-points, 6 steps): 11 s on 4 vCPUs (AMD EPYC).", "PBE single point with band energies (9 atoms, 588 k-points, bands at 184 k-points): 13 s on 4 vCPUs (AMD EPYC).", "Together these used 10 vCPU-minutes."]}}